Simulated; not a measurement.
{"material": "amorphous Sn₈₀Hf₁₅In₅ oxide", "nominal_atomic_percent": {"Hf": 5.04, "In": 1.68, "O": 66.39, "Sn": 26.89}, "how_its_cells_were_made": "The learned potential PET-MAD-S 1.6 cooled 6 melts of about 101 atoms (starting temperature 3300 to 3800 K) at 73 to 83 K/ps, with its pressure corrected to DFT's, to 45% of their starting temperature, and then to 300 K in a few ps. VASP, in r²SCAN+rVV10 without spin, then relaxed each glass's atoms and volume at 0 K. Springs kept the hot anions from pairing. So fast a quench leaves more disorder than a real glass has, and the composition may really crystallise or unmix.", "cell": "Number 4 of 6. One cell's values scatter about the glass's.", "atoms_in_the_cell": {"Hf": 5, "In": 2, "O": 67, "Sn": 27}, "structure": {"method": "A learned potential's quench, last relaxed in r²SCAN+rVV10 by our DFT code.", "cubic_cell_side_angstrom": 10.912, "positions_angstrom": {"Hf": [[0.7, 5.1, 9.44], [8.34, 9.13, 2.23], [5.73, 6.18, 9.12], [2.62, 10.84, 8.27], [2.89, 10.47, 0.43]], "In": [[10.51, 3.17, 2.81], [8.83, 6.35, 7.21]], "O": [[8.53, 2.12, 9.68], [6.9, 9.93, 8.9], [8.9, 4.58, 1.92], [8.86, 0.17, 7.39], [10.59, 2.09, 0.99], [7.23, 10.57, 3.35], [7.17, 1.52, 5.72], [8.58, 5.52, 5.32], [6.25, 5.26, 1.96], [9.26, 8.28, 0.5], [5.14, 9.74, 6.64], [7.61, 10.42, 0.42], [2.74, 0.42, 6.04], [1.32, 9.98, 1.49], [9.96, 5.56, 10.39], [1.77, 0.76, 10.03], [9.22, 2.03, 4.08], [1.58, 6.19, 5.41], [7.17, 3.67, 4.13], [2.36, 4.14, 10.39], [7.14, 4.78, 10.01], [3.77, 8.47, 0.73], [3.75, 6.43, 2.67], [1.27, 3.81, 1.76], [4.94, 10.86, 1.01], [4.23, 5.88, 0.05], [1.46, 6.4, 0.36], [9.56, 10.82, 2.14], [2.86, 1.58, 1.24], [10.54, 5.21, 7.62], [1.64, 8.88, 4.13], [2.32, 4.85, 7.57], [3.22, 1.87, 8.19], [4.02, 7.14, 8.63], [6.31, 8.56, 2.17], [6.05, 2.44, 10.62], [3.35, 10.74, 3.36], [6.44, 7.39, 10.5], [4.62, 3.9, 5.53], [4.15, 6.8, 5.86], [3.64, 3.9, 2.96], [5.27, 1.44, 3.38], [10.03, 8.76, 3.38], [0.3, 6.2, 2.7], [6.09, 1.37, 8.25], [9.88, 10.8, 9.93], [9.27, 8.28, 8.2], [10.65, 10.63, 5.13], [1.19, 1.42, 3.68], [7.75, 2.12, 1.7], [8.44, 7.05, 2.53], [2.04, 2.96, 5.77], [10.35, 2.51, 6.67], [5.19, 4.26, 8.33], [2.46, 8.92, 6.91], [8.02, 3.96, 7.4], [0.63, 0.34, 7.61], [2.09, 9.35, 9.71], [10.24, 7.67, 5.96], [4.84, 8.85, 4.28], [6.73, 6.86, 7.47], [10.52, 4.17, 4.63], [7.65, 9.18, 5.9], [0.3, 3.0, 9.29], [4.2, 10.62, 9.54], [1.37, 6.91, 8.73], [6.15, 6.47, 4.4]], "Sn": [[6.81, 10.88, 6.98], [8.55, 9.23, 9.78], [7.26, 1.65, 3.69], [0.77, 4.45, 6.17], [3.27, 1.9, 3.15], [8.69, 3.36, 5.61], [6.86, 3.13, 8.78], [7.16, 3.84, 0.85], [7.69, 5.52, 3.52], [10.11, 1.46, 8.51], [5.92, 0.37, 10.18], [1.45, 2.46, 0.06], [5.3, 10.25, 2.85], [2.71, 7.56, 10.18], [2.74, 5.09, 1.35], [0.39, 10.37, 3.13], [5.28, 7.14, 1.26], [9.05, 0.99, 0.53], [0.33, 7.37, 4.26], [9.62, 9.47, 6.47], [0.9, 1.27, 5.77], [9.92, 6.41, 1.22], [3.72, 3.4, 7.2], [3.22, 9.63, 5.16], [4.39, 5.4, 4.3], [2.59, 6.94, 7.13], [5.93, 7.97, 5.87]]}}, "density": {"method": "The volume that VASP's r²SCAN+rVV10 gave after the learned potential's quench.", "known_error": "It was 4% from the measured density (root mean square) in 45 oxide glasses and dense films.", "g_per_cm3": 6.9}, "thermal_conductivity": {"method": "Calculated by the harmonic theory of Allen and Feldman, in r²SCAN+rVV10 without spin, by our plane-wave PAW DFT code. That relaxed the cell's atoms again at its volume, to 0.003 eV/Å, and found its force constants by perturbation theory, at 500 eV and Γ. They were interpolated to 4×4×4 wavevectors, with the long-ranged forces of the Born charges. A mode's diffusivity sums its couplings to the others by the heat flux, and we gave that sum's delta function a Gaussian's standard deviation of 1.1 meV, which is four spacings of the lower half of the modes. The modes have Bose–Einstein statistics, and the structure is frozen at every temperature. Anharmonicity, the long free paths of sound waves, any electrons' heat and a film's interfaces are left out.", "known_error": "It usually reads low, and it failed its check on films. For about 55 bulk oxide glasses at room temperature, it gave a median 0.8 of the measured value, and 0.65 to 1.1 for eight in ten. About a quarter of those were measured as diffusivities, which we multiplied by our own heat capacities. For 19 oxide and nitride films the median was 0.8 too, but that range was 0.5 to 1.6, and it predicted the changes between one laboratory's films no better than assuming none. In–Zn and In–Ga–Zn oxides read 0.45 to 0.75, and no oxide of Hf or Zr could be checked. Other temperatures are nearly unchecked, and the cold values can be much lower still, as Si₃N₄'s was at 100 K.", "at_300_k_w_per_m_k": 0.775, "along_x_y_and_z_at_300_k_w_per_m_k": [0.695, 0.776, 0.854], "by_temperature_w_per_m_k": {"100 K": 0.41, "150 K": 0.55, "200 K": 0.651, "250 K": 0.723, "300 K": 0.775, "400 K": 0.839, "500 K": 0.875, "600 K": 0.896}}, "dielectric_response": {"method": "Perturbation theory in r²SCAN+rVV10 by our DFT code, on a shifted 2×2×2 mesh, with the ions' part from the harmonic modes at Γ. One soft mode can dominate that part in a cell.", "known_error": "These weren't themselves checked against measurements. In 356 oxide cells both constants were a median 2% above those of a method in VASP, whose static constant erred by about 25% against measured oxides. That one was 1.6 to 1.8 times too high for five of nine films with much La or Zr, and only 0.4 to 0.6 of the four highest measured constants, those of Nb₂O₅, SrTa₂O₆, LaLuO₃ and a bismuth borate.", "electronic_dielectric_constant": 4.27, "static_dielectric_constant": 15.0, "mean_born_charges_e": {"Hf": 4.98, "In": 3.53, "O": -2.13, "Sn": 4.11}}, "run_times": ["r²SCAN+rVV10 relaxation, perturbation theory with a field and Allen–Feldman sums in our DFT code (101 atoms): 666 s on 16 vCPUs (AMD EPYC)."]}